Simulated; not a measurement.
{"property": "capture of carriers at a defect's level", "host": "Hf₀.₅Zr₀.₅O₂ in hafnia's polar orthorhombic form, with Hf and Zr in alternate (001) planes", "formula": "HfZrO4", "space_group": "Pc", "defect": "Si on a site of Hf next to Si on a site of Hf", "symbol": "Si_Hf–Si_Hf", "level": "(+2/+1)", "method": "Every value is calculated by DFT, and not measured, in our plane-wave PAW DFT code. Each is under its method's name: the screened hybrid HSE06; DD-r²SCAN, which is r²SCAN with a share of 1/ε∞ = 0.205 of unscreened exact exchange; the middle-range hybrid HISS; or plain r²SCAN, whose gap is too narrow. The cell has 144 sites, on r²SCAN's lattice, with one mean-value k-point and smooth cutoffs centred on 510 eV (HSE06 and HISS) and 540 eV (DD-r²SCAN and r²SCAN). Each charge's start came from a search of many sites, shapes and spins in r²SCAN and HSE06, on an earlier build. HSE06 relaxed those starts. To find two states that a downhill path joins, one charge's structure is then given the other charge and relaxed. Each method relaxed both states at those spins, and followed each along the line through the minima, with closed shells kept unpolarised. Lower electronic states were searched for at both minima's structures, and not at the other points. The points take a looser SCF tolerance than the default, which moved a test's energy by under 0.2 meV. Where the carrier leaves its orbital on the defect, the difference of the two curves is extended as a straight line. Levels have Kumagai and Oba's correction (Phys. Rev. B 89, 195205), and count from that method's own band edges. The ions beyond the cell are added, as a second vibration that a point charge displaces, to the relaxation energies, Huang–Rhys factors, light, barriers and cross-sections. Cross-sections follow Alkauskas, Yan and Van de Walle (Phys. Rev. B 90, 075202), on each method's anharmonic curves. All take HSE06's electron–phonon coupling with the bands within 26 meV of the edge, uncorrected for the cell's charge, and a point charge's Sommerfeld factor at HSE06's harmonic mean mass. That analysis is by our own code. There is no spin–orbit coupling, dispersion term, vibrational entropy or narrowing of the gap by vibrations.", "lab_check": {"result": "This kind missed most of the marks that were set before it was compared with measurements. Only its levels passed. The figures are HSE06's, mostly for Si, Ge and GaN, and no gate oxide or silicon nitride was checked.", "levels": "Passed in HSE06 and DD-r²SCAN, and missed in the other two. 55 of 57 were found, and missed by 0.13 eV on average (10% of the gap), and by up to 0.67. DD-r²SCAN's missed by 0.13, HISS's by 0.18 and r²SCAN's by 0.28. Differences within a host missed by 0.14 eV, which is 90% of their mean size, though those over 0.2 eV had the right sign in 93% of pairs. The only three in oxides (Ga₂O₃ and ZnO) were all about 0.4 eV too shallow (34 to 71% of their depth). HSE06's gaps of GaN and AlN are 8% too narrow, and the other hybrids' 5 to 16% too wide. Oxides' gaps may be further off.", "relaxation_energies": "Missed. 20 were too large by 0.17 eV on average (53% of the measured mean), as an offset and not a factor, and the other hybrids' were larger still. In GaN about 0.07 eV of that comes from how the measured ones are defined. Changes within a host were good to 28%, and those over 0.1 eV had the right sign in 96% of pairs. Ten phonon energies were 37% too low, largely as they leave out the ions beyond the cell.", "light": "Missed. All 16 energies were too low, by 0.45 eV on average (17%; DD-r²SCAN's missed by 12% and HISS's by 11%) and by up to 1.3 in ZnO, though changes over 0.2 eV within a host all had the right sign. Ten widths in GaN were within 11% on average, but their order was unreliable.", "cross_sections": "Missed badly. 30 of 44 got a value. The 16 that release under three times their relaxation energy were off by a median factor of 10, and by up to 10⁵. The other 14 were off by a median factor of about 6,000, and by up to 10¹⁰ or more, nearly all too low, as were all 7 at attractive centres.", "barriers": "Missed. The cross-sections' own had a value for only 11, which missed by 0.02 eV on average, or as much as their size. Of the 16 classical barriers on the curves, 8 were under 0.1 eV, and the rest were 0.12 to 2.3 eV. So a high barrier or a small cross-section here doesn't show that the real capture is slow."}, "known_error": "A random sample, of 69 levels of 25 defects, was repeated in HSE06 in a cell about twice as large, at one k-point. In gaps over 2 eV the levels moved by 0.3% of the gap on average, the relaxation energies by 1.5% of their mean and the barriers by 5% of theirs. In narrower gaps those were 1.3%, 7% and 27%, the last mostly in a few cases. Cross-sections typically moved under twofold, but at worst by over 10⁵ (in Ge). By the later, fuller set of those repeats, about one in nine distances between the minima, and one in seven Huang–Rhys factors, moved by 10% or more. Searching 26 crossings in all coordinates changed their barriers by about 20% of their mean, and lowered 5 by over 0.1 eV. In a small cell, VASP's HSE06 repeated 172 sums of the two relaxation energies to 0.3% of their mean in the wider gaps, and to 0.5% in the narrower. In one more it ended in another electronic state, and was 55% higher. A barrier that rests on an extended curve is rough. Searching 61 defects again, with three times the random moves, found a lower state at 7 of their 183 stable charges (4%).", "definitions": "Q is the mass-weighted distance along the straight line from the higher charge's minimum (x = 0) to the lower's (x = 1). A charge's relaxation energy is its energy at the other's structure above its own minimum. Its phonon energy is from the cell's curvature along Q about that minimum, and its Huang–Rhys factor counts the phonons in its relaxation. A barrier on the curves is the least classical energy at which the two states meet, with the carrier at its band's edge. Tunnelling or a crossing off the line can make a real activation energy far lower, and a repulsive centre's field adds to it. Marcus's is (released − λ)²/4λ, for the mean relaxation energy λ, where the two are within twofold. A capture is inverted if it releases more than the final charge's relaxation energy. Light's energies are vertical ones, between the level and that band's edge. They're given where they lie in the gap and both charges keep the carrier on the defect, and don't show that it glows. A width is at half height, for a Gaussian. It takes one vibration along the line for all those in the cell, and so is narrower than they would give wherever soft and stiff ones both take part. A cross-section is for direct capture by many phonons alone, into one final structure, and is the coefficient over √(3kT/m), with the density-of-states mass. It leaves out capture through excited or hydrogen-like states, other vibrations, Auger capture and light, so a real one can be far larger. The carrier is taken to be in its band, though many oxides trap holes by themselves. A host's atom between the sites, with an empty site beside it, has sometimes just swung aside by about 1 Å, with its bonds whole. A small v is a vacancy.", "notes_with_values_in_HSE06_unless_they_name_another_method": ["In this host HSE06 traps a hole with no defect, about 0.35 eV from its band's edge. So a defect binds one only by as much as its level is deeper than that.", "Some of these results are doubtful; see the notes after them."], "band_gap_eV": {"HSE06": 5.62, "DD-r²SCAN": 6.33, "HISS": 6.49, "r²SCAN": 4.47}, "level_above_valence_band_eV": {"HSE06": 0.46, "DD-r²SCAN": 0.87, "HISS": 0.99, "r²SCAN": -0.16}, "distance_between_the_minima_u½Å": {"HSE06": 3.1, "DD-r²SCAN": 3.18, "HISS": 3.29, "r²SCAN": 2.12}, "longest_move_of_an_atom_Å": {"HSE06": 0.15, "DD-r²SCAN": 0.15, "HISS": 0.16, "r²SCAN": 0.12}, "part_of_each_relaxation_energy_from_ions_beyond_the_cell_eV": 0.29, "states": [{"charge": 2, "net_spin_μB": 2, "structure_in_HSE06": "One Si lies 0.41 Å from a 7-fold site of Hf, with 5 O at 1.68 to 1.81 Å. One Si lies 0.68 Å from a 7-fold site of Hf, with 4 O at 1.63 to 1.66 Å. Those two atoms are 4.10 Å apart. Of the host's other atoms, these have drawn apart: Hf–O from 2.25 to 2.98 Å.", "relaxation_is_a_rough_one_from_an_extended_curve_in": "HSE06, DD-r²SCAN, HISS and r²SCAN", "relaxation_energy_eV": {"HSE06": 1.16, "DD-r²SCAN": 1.21, "HISS": 1.39, "r²SCAN": 0.74}, "phonon_energy_meV": {"HSE06": 28, "DD-r²SCAN": 28, "HISS": 29, "r²SCAN": 25}, "Huang_Rhys_factor": {"HSE06": 35.0, "DD-r²SCAN": 36.0, "HISS": 41.0, "r²SCAN": 22.0}}, {"charge": 1, "net_spin_μB": 1, "structure_in_HSE06": "One Si lies 0.39 Å from a 7-fold site of Hf, with 5 O at 1.68 to 1.81 Å. One Si lies 0.66 Å from a 7-fold site of Hf, with 4 O at 1.63 to 1.67 Å. Those two atoms are 4.07 Å apart. Of the host's other atoms, these have drawn apart: Hf–O from 2.25 to 2.94 Å.", "relaxation_energy_eV": {"HSE06": 1.28, "DD-r²SCAN": 1.34, "HISS": 1.43, "r²SCAN": 0.91}, "phonon_energy_meV": {"HSE06": 31, "DD-r²SCAN": 31, "HISS": 31, "r²SCAN": 35}, "Huang_Rhys_factor": {"HSE06": 36.0, "DD-r²SCAN": 38.0, "HISS": 40.0, "r²SCAN": 21.0}}], "electron_capture": {"reaction": "Si_Hf–Si_Hf(+2) + e⁻ → Si_Hf–Si_Hf(+1)", "centre": "attractive", "energy_released_eV": {"HSE06": 5.16, "DD-r²SCAN": 5.46, "HISS": 5.5, "r²SCAN": 4.63}, "barrier_rests_on_an_extended_curve_in": "HSE06, DD-r²SCAN, HISS and r²SCAN", "barrier_on_the_curves_eV": {"HSE06": "over 2.5", "DD-r²SCAN": "over 2.5", "HISS": "over 2.5", "r²SCAN": "over 2.5"}, "Marcus's_barrier_eV": {"HSE06": "over 2.5", "DD-r²SCAN": "over 2.5", "HISS": "over 2.5", "r²SCAN": "over 2.5"}, "emitted_light_eV": {"HSE06": 3.88, "DD-r²SCAN": 4.12, "HISS": 4.07, "r²SCAN": 3.71}, "its_width_at_0_K_eV": {"HSE06": 0.54, "DD-r²SCAN": 0.55, "HISS": 0.56, "r²SCAN": 0.54}, "doubts_on_the_cross_section": "In HSE06 the capture releases over three times its relaxation energy, where one vibration gives far too little, and other routes usually take over. An attractive centre often captures much faster through its hydrogen-like states.", "direct_multiphonon_cross_section_at_300_K_cm²": {"HSE06": "under 1e-24", "DD-r²SCAN": "under 1e-24", "HISS": "under 1e-24", "r²SCAN": "under 1e-24"}, "in_HSE06": {"coupling_eV_per_u½Å": 0.0071, "coupling_taken_at": "Si_Hf–Si_Hf(+2)", "Sommerfeld_factor_at_300_K": 18.0}}, "hole_capture": {"reaction": "Si_Hf–Si_Hf(+1) + h⁺ → Si_Hf–Si_Hf(+2)", "centre": "repulsive", "energy_released_eV": {"HSE06": 0.46, "DD-r²SCAN": 0.87, "HISS": 0.99, "r²SCAN": -0.16}, "barrier_rests_on_an_extended_curve_in": "HSE06, DD-r²SCAN, HISS and r²SCAN", "barrier_on_the_curves_eV": {"DD-r²SCAN": 0.03, "HISS": 0.03}, "Marcus's_barrier_eV": {"HSE06": 0.12, "DD-r²SCAN": 0.03, "HISS": 0.03, "r²SCAN": 0.29}, "absorbed_light_that_frees_the_carrier_eV": {"HSE06": 1.74, "DD-r²SCAN": 2.21, "HISS": 2.42, "r²SCAN": 0.75}, "direct_multiphonon_cross_section_at_300_K_cm²": {"HSE06": 5.6e-18, "DD-r²SCAN": 1.5e-16, "HISS": 1.3e-16, "r²SCAN": 2.1e-21}, "its_range_among_the_hybrids_in_decades": 1.4, "in_HSE06": {"coupling_eV_per_u½Å": 0.029, "coupling_taken_at": "Si_Hf–Si_Hf(+2)", "Sommerfeld_factor_at_300_K": 0.016, "coefficient_at_300_K_cm³_per_s": 4.1e-11, "cross_section_cm²": {"150 K": 3.1e-19, "450 K": 2.2e-17}, "its_activation_energy_near_300_K_eV": 0.1}}, "agreement_between_methods": {"the_level_lies": {"in the gap's lower half": "HSE06, DD-r²SCAN and HISS", "outside the gap": "r²SCAN"}, "the_lower_barrier_on_the_curves_is": {"the hole's": "HSE06, DD-r²SCAN, HISS and r²SCAN"}, "the_electron's_capture_is": {"inverted": "HSE06, DD-r²SCAN, HISS and r²SCAN"}, "the_hole's_capture_is": {"not inverted": "HSE06, DD-r²SCAN, HISS and r²SCAN"}, "range_of_λ_among_the_hybrids_as_percent_of_its_mean": 15}, "atoms_in_HSE06": {"orbital_that_takes_the_carrier": "By Löwdin's projections at x = 0.5 and one k-point, which can make like atoms differ, it has 65% on O14 (mostly p), 7% on O11 (mostly p) and 6% on O16 (mostly p), and 17% on the half of the atoms that is furthest from the defect.", "bonds_and_near_distances_that_change_most_Å_from_+2_to_+1": ["Zr1–O14 2.317 → 2.140", "Hf1–O14 2.255 → 2.110", "O15–Hf1 2.208 → 2.330", "Zr2–O14 2.237 → 2.135", "O12–Zr1 2.060 → 2.145", "O13–Zr1 2.241 → 2.318"], "columns": "atom | place at x = 0, in Å from the defect's middle | move to x = 1, in Å | moments at x = 0 and 1, in μB | Bader charges likewise", "about_those_places": "The cell is periodic, and some of these atoms lie nearer to each other, or to the defect's middle, by their images in the next cell than by these places."}, "curves_in_HSE06": {"columns": "x | Q in u½Å | the cell's energy in eV above its own minimum, of Si_Hf–Si_Hf(+2) | of Si_Hf–Si_Hf(+1). Brackets mark a point that the curve leaves out, as one charge's electrons are changing their state there or before it, and a dash one that wasn't obtained.", "points": ["-1.70 | -5.28 | 2.601 | –", "-1.25 | -3.88 | 1.400 | –", "-0.82 | -2.54 | 0.601 | (2.592)", "-0.40 | -1.25 | 0.145 | 1.901", "0.00 | 0.00 | 0.000 | 0.992", "0.25 | 0.78 | 0.054 | 0.569", "0.50 | 1.55 | 0.212 | 0.258", "0.75 | 2.33 | (0.453) | 0.066", "1.00 | 3.10 | (0.664) | 0.000", "1.37 | 4.24 | (0.805) | 0.150", "1.73 | 5.37 | – | 0.614", "2.09 | 6.48 | – | 1.417", "2.45 | 7.60 | – | 2.620"]}, "host_crystal": {"primitive_cell_Å": ["0.0000 5.0511 0.0000", "-0.0077 0.0000 5.0781", "5.2654 0.0000 -0.0080"], "supercell_matrix": [[-2, 1, -1], [1, -2, -1], [-1, -2, 1]], "nearest_image_Å": 12.5, "means_over_directions_in_r²SCAN": {"optical_permittivity": 4.88, "static_permittivity": 23.6, "mean_longitudinal_optical_phonon_meV": 83}, "masses_of_one_band_and_valley_in_HSE06": {"electron": {"density_of_states": 1.8, "harmonic_mean": 1.8}, "hole": {"density_of_states": 2.5, "harmonic_mean": 1.7}}}, "notes_on_the_results": {"notes_with_values_in_HSE06_unless_they_name_another_method": ["This Si_Hf–Si_Hf(+2) lies 0.29 eV above the lowest that was found at that charge, and so is metastable. The level between the two charges' lowest states is at 0.75 eV from the valence band's edge.", "The search for starts, in HSE06 or r²SCAN, met a state well under its own lowest Si_Hf–Si_Hf(+2), at this charge or another, in which the host had rearranged further or another defect had formed. That state wasn't taken as a start.", "The search for starts, in HSE06 or r²SCAN, met a state well under its own lowest Si_Hf–Si_Hf(+1), at this charge or another, in which the host had rearranged further or another defect had formed. That state wasn't taken as a start.", "In r²SCAN the level lies outside the gap, so one of the two charges would give up its carrier to a band.", "With no defect, this host traps two holes in HSE06 as an O–O bond, and this level is little deeper than that, if at all. "]}, "run_times": ["HSE06 relaxation and search for lower electronic states in our DFT code, 4 runs (144 atoms): 34 to 67 s each on one H100.", "HSE06 in our DFT code: both charges' relaxations, the points of both curves, and the searches for lower electronic states (144 atoms): 286 s on one H100.", "HSE06 relaxation of the perfect supercell, and band edges in the primitive cell, in our DFT code (144 atoms): 24 s on one H200.", "HSE06 electron–phonon couplings with the band edges in our DFT code (144 atoms): 103 s on one H100.", "DD-r²SCAN in our DFT code: both charges' relaxations, the points of both curves, and the searches for lower electronic states (144 atoms): 338 s on one H100.", "DD-r²SCAN relaxation of the perfect supercell, and band edges in the primitive cell, in our DFT code (144 atoms): 24 s on one H200.", "HISS in our DFT code: both charges' relaxations, the points of both curves, and the searches for lower electronic states (144 atoms): 339 s on one H100.", "HISS relaxation of the perfect supercell, and band edges in the primitive cell, in our DFT code (144 atoms): 34 s on one H200.", "r²SCAN in our DFT code: both charges' relaxations, the points of both curves, and the searches for lower electronic states (144 atoms): 1,438 s on 32 vCPUs (AMD EPYC 9755).", "r²SCAN relaxation of the perfect supercell, and band edges in the primitive cell, in our DFT code (144 atoms): 17 s on 32 vCPUs (AMD EPYC)."]}